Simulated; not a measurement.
{"formula": "C16H10N4O5", "space_group": "C2/c", "property": "spin–orbit splittings at the band edges", "method": {"name": "r²SCAN with spin–orbit coupling", "program": "dft", "known_error": "In our tests on 11 semiconductors with no atom heavier than tellurium, r²SCAN's split-off energies were typically 5% under the measured ones (in Carrier and Wei, arXiv:cond-mat/0403409), while its gaps are usually too narrow, and its spin splittings have had only one test against measurement (Sakano et al., arXiv:1205.3005)."}, "notes": ["The bands, and so the gap, were made self-consistent with spin–orbit coupling, with no atom moved.", "The crystal has an inversion, which with time reversal keeps every level twofold, so no band's spins are split.", "Coordinates of k are in the reciprocal axes of the conventional cell.", "The remaining notes are on the crystal's structure and ground state.", "In a crystal of molecules, the gap in r²SCAN+rVV10 was typically 35 to 45% narrower than by G₀W₀ in our tests."], "structure": {"cell": {"a": 11.259, "b": 10.313, "c": 11.608, "beta": 108.63}, "sites": [["C", "8f", 0.0304, 0.096, 0.3867], ["C", "8f", 0.0673, 0.2756, 0.5349], ["C", "8f", 0.0683, 0.0216, 0.8529], ["C", "8f", 0.1025, 0.1513, 0.4963], ["C", "8f", 0.175, 0.0858, 0.927], ["C", "8f", 0.2093, 0.0875, 0.5724], ["C", "8f", 0.2237, 0.3519, 0.3139], ["C", "8f", 0.2448, 0.0319, 0.0362], ["H", "8f", 0.0547, 0.1437, 0.1681], ["H", "8f", 0.0884, 0.3702, 0.1595], ["H", "8f", 0.1276, 0.4096, 0.6708], ["H", "8f", 0.1716, 0.4197, 0.9076], ["H", "8f", 0.2017, 0.1775, 0.8969], ["O", "4e", 0, 0.9128, 0.25], ["O", "8f", 0.0267, 0.3404, 0.0225], ["O", "8f", 0.1271, 0.4165, 0.2397], ["N", "8f", 0.145, 0.3204, 0.6419], ["N", "8f", 0.2471, 0.2607, 0.7196]], "relaxed_in": "r²SCAN+rVV10", "starting_structure": "a measured one from the Crystallography Open Database"}, "values": {"r²SCAN_gap_without_the_coupling_eV": 2.68, "r²SCAN_gap_with_the_coupling_eV": 2.68, "valence_top_at": "zone-boundary point k = (1, 0, 0)", "conduction_bottom_at": "Γ", "valence_spin_splitting_meV": 0, "valence_spin_splitting_coefficient_α_eV_Å": 0, "conduction_spin_splitting_meV": 0, "conduction_spin_splitting_coefficient_α_eV_Å": 0}, "ground_state": {"method": "r²SCAN+rVV10", "program": "dft", "energy_above_hull_meV_per_atom": 244, "magnetic_order": "none"}, "notes_on_the_results": {"notes": ["Without the coupling, neither edge is a threefold level that lies clear of the other bands, so no split-off energy is given."]}, "run_times": {"this_property": ["r²SCAN single point, 2 runs (70 atoms): 6 s (18 k-points) and 43 s (64 k-points) on 16 vCPUs.", "r²SCAN single point with band energies, 2 runs (70 atoms, 18 k-points): 17 s (bands at 10 k-points) and 35 s (bands at 52 k-points) on 16 vCPUs (Intel Xeon).", "r²SCAN+SOC single point with band energies (70 atoms, 18 k-points, with a search for the band edges over many further k-points): 18 s on 16 vCPUs (AMD EPYC).", "Together these used 32 vCPU-minutes."]}}